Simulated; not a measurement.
{"formula": "C10H9NO2Se", "space_group": "P-1", "property": "Bader charges", "method": {"name": "r²SCAN+rVV10, with Bader's analysis of the density", "program": "our DFT code", "known_error": "In our tests on over 100 crystals, our DFT code's and VASP's mean charges of an element differed by 0.01 e in the median, and by about 0.3 e at most, in perchlorates, where our DFT code's match a calculation with all the electrons."}, "notes": ["Sites are numbered by element in the order of the structure's list, and are given only where an element's atoms differ by 0.05 e or more.", "A Bader charge is not an oxidation state: in a salt it's usually smaller, and in an alloy it also counts how the atoms share the space.", "Our own script averages the atoms' charges, and gives any maximum of the density on a bond between two like atoms of a non-metal or metalloid to those atoms.", "The remaining notes are on the crystal's structure and ground state.", "In a crystal of molecules, the gap in r²SCAN+rVV10 was typically 35 to 45% narrower than by G₀W₀ in our tests."], "values": {"mean_charges_e": {"C": 0.25, "H": 0.06, "O": -1.21, "N": -1.26, "Se": 0.65}, "charges_of_unlike_sites_e": {"C1": -0.02, "C2": 0.01, "C3": -0.02, "C4": 1.45, "C5": -0.3, "C6": 1.44, "C7": -0.03, "C8": 0.01, "C9": 0.01, "C10": -0.01, "H1": 0.1, "H2": 0.06, "H3": 0.03, "H4": 0.05, "H5": 0.06, "H6": 0.01, "H7": 0.09, "H8": 0.1, "H9": 0.01}, "mean_basin_volumes_Å3": {"C": 9.3, "H": 6.2, "O": 16.9, "N": 11.4, "Se": 26.0}}, "structure": {"cell": {"a": 6.739, "b": 7.82, "c": 9.505, "alpha": 72.33, "beta": 74.75, "gamma": 71.13}, "sites": [["C", "2i", 0.017, 0.4549, 0.316], ["C", "2i", 0.043, 0.3257, 0.9182], ["C", "2i", 0.1188, 0.4408, 0.7844], ["C", "2i", 0.1112, 0.9787, 0.2802], ["C", "2i", 0.1677, 0.6849, 0.0505], ["C", "2i", 0.1711, 0.2128, 0.0332], ["C", "2i", 0.2282, 0.4651, 0.2815], ["C", "2i", 0.3061, 0.5793, 0.1495], ["C", "2i", 0.3366, 0.9381, 0.2997], ["C", "2i", 0.3935, 0.7847, 0.4365], ["H", "2i", 0.0369, 0.6366, 0.5798], ["H", "2i", 0.2828, 0.4476, 0.7612], ["H", "2i", 0.2952, 0.8207, 0.5398], ["H", "2i", 0.3349, 0.381, 0.3592], ["H", "2i", 0.3584, 0.0689, 0.3046], ["H", "2i", 0.3738, 0.6536, 0.4314], ["H", "2i", 0.4419, 0.9073, 0.196], ["H", "2i", 0.4697, 0.5869, 0.1226], ["H", "2i", 0.4394, 0.2357, 0.5606], ["O", "2i", 0.022, 0.0958, 0.6321], ["O", "2i", 0.3567, 0.2064, 0.0283], ["N", "2i", 0.0501, 0.1115, 0.1524], ["Se", "2i", 0.2332, 0.8522, 0.8657]], "relaxed_in": "r²SCAN+rVV10", "starting_structure": "a measured one from the Crystallography Open Database"}, "ground_state": {"method": "r²SCAN+rVV10", "program": "our DFT code", "energy_above_hull_meV_per_atom": 203, "magnetic_order": "none"}, "notes_on_the_results": {"notes": ["The remaining notes are on the crystal's structure and ground state.", "Its volume ends 8% smaller than in the measured structure from which it began. The calculation leaves out thermal and zero-point expansion."]}, "run_times": {"this_property": ["Our DFT code, r²SCAN+rVV10 single point with Bader charges (46 atoms, 90 k-points): 28 s on 16 vCPUs (AMD EPYC)."]}}